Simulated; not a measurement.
{"formula": "Zr2AgGa2", "space_group": "C2/m", "property": "orbital make-up of the electronic states", "method": {"name": "r²SCAN, with Löwdin's projections of the states", "program": "our DFT code", "known_error": "In our tests on 61 crystals, our DFT code and VASP agreed within 0.05 eV on a centre and 1 point on a share nine times in ten, but another choice of orbitals often changes a share by 10 to 60% of itself, and typically moves a centre by 0.1 eV, or by 0.3 for an early metal's d and 0.7 for a metal's p."}, "notes": ["Our DFT code projects the states on free atoms' orbitals, made orthogonal by Löwdin's method, and our own script averages over energy, so counts and shares are approximate.", "A shell's centre is the mean energy of the middle 80% of its filled states, over all its element's atoms, and its marks are the means around their 10% and 90% points. Its count includes its share of the bonds, so a formally empty shell has one too.", "Energies are from the Fermi level, and states are counted down to −12 eV, or −17 for Zr 4d, Ga 4s and Ga 4p. A shell may have gaps between its marks, so its centre is a mean and needn't be a level. Weight in a distant band can pull a mark far out, and the centre too.", "Densities of states are of both spins, and are converged to about 5%, except beside narrow peaks and in dips. Those at the Fermi level are averaged over about 0.1 eV, so beside a steep edge they take in its tail.", "The rest of the states lies in shells that aren't named, such as most elements' outer s, or in no orbital, as between the atoms. Most metals' empty p shells aren't projected on, so their neighbours' counts and shares take in part of that weight."], "structure": {"cell": {"a": 10.451, "b": 4.134, "c": 9.774, "beta": 117.29}, "sites": [["Zr", "4i", 0.0081, 0, 0.1854], ["Zr", "4i", 0.1837, 0, 0.5948], ["Ag", "4i", 0.2828, 0, 0.1458], ["Ga", "4i", 0.3689, 0, 0.9281], ["Ga", "4i", 0.4693, 0, 0.6122]], "relaxed_in": "r²SCAN", "starting_structure": "a calculated one from the Alexandria database"}, "values": {"filled_shells": {"Zr 4d": {"electrons_per_atom": 3.0, "centre_eV": -1.62, "lower_mark_eV": -5.4, "upper_mark_eV": -0.3}, "Ag 4d": {"electrons_per_atom": 9.6, "centre_eV": -5.52, "lower_mark_eV": -6.4, "upper_mark_eV": -4.4}, "Ga 4s": {"electrons_per_atom": 1.1, "centre_eV": -6.8, "lower_mark_eV": -8.8, "upper_mark_eV": -2.8}, "Ga 4p": {"electrons_per_atom": 2.6, "centre_eV": -2.54, "lower_mark_eV": -6.3, "upper_mark_eV": -0.7}}, "states_at_the_fermi_level_per_eV_per_atom": 0.42, "mean_states_per_eV_per_atom_in_ranges_from_the_fermi_level": {"−1.5 to 0 eV": 0.78, "−0.3 to 0 eV": 0.53, "0 to 0.3 eV": 0.43, "0 to 1.5 eV": 0.46}, "shares_at_the_fermi_level_percent": {"Zr 4d": 71, "Ga 4p": 19, "Ag 4d": 4, "Ga 4s": 1, "the rest": 5}, "states_at_the_fermi_level_per_eV_per_atom_of_its_element": {"Zr 4d": 0.75, "Ag 4d": 0.077, "Ga 4s": 0.009, "Ga 4p": 0.21}}, "ground_state": {"method": "r²SCAN", "program": "our DFT code", "energy_above_hull_meV_per_atom": 96, "magnetic_order": "none"}, "notes_on_the_results": {"notes": ["Within 1.5 eV of the Fermi level the density of states, per eV and atom and averaged over about 0.1 eV, is highest (0.99) at −1.15 eV. It stays above half of that from −2.28 to −0.12 eV, which reaches beyond those 1.5 eV. Within 1.5 eV of the Fermi level it is lowest (0.32) at +1.30 eV."]}, "run_times": {"this_property": ["Our DFT code, r²SCAN single point with density of states (10 atoms, 10×10×10 k-mesh, 18×18×18 k-mesh for the density of states): 3.1 min on 16 vCPUs (Intel Xeon)."]}}